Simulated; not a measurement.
{"material": "amorphous Ti₀.₉Zr₀.₁O₂ on GaN", "family": "amorphous insulators on GaN and silicon carbide", "design": {"channel": "GaN", "host": "Ti", "guest": "Zr", "share": 0.1, "nitrogen": 0}, "what": "one cell of amorphous Ti₀.₉Zr₀.₁O₂", "formula": "Ti31Zr3O68", "method": "Quenched from the melt with the learned potential PET-MAD, which also gave the vibrations, and relaxed with its cell in r²SCAN (our DFT code). The gap with vibrations is from one snapshot, so its difference from the gap at rest is noisy. A gap is at Γ. It passes over one filled level for every 20 anions, and up to as many empty ones that are spread over fewer than ten atoms. Our DFT code is version 0.2.0, and VASP is version 6.6.1, in our patched build r10. PET-MAD gives forces in two ways, as the gradient of its energy and by a quicker direct prediction, which needn't agree with it. This cell was quenched with the gradient, and the glasses in the method's own check against measurements with the direct forces. The optical permittivity is from r²SCAN in VASP.", "check_against_measurements": {"summary": "Barriers for holes were compared with 18 photoemission values from three groups, mostly of simple oxides on GaN. A change of insulator within one group's values was 0.63 eV off, against 1.03 eV for predicting no change, but among the metal oxides alone it was hardly better than predicting no change. Barriers for electrons failed the same check (1.6 eV off, no better than no change), and oxynitrides, the interface's own dipole and the other properties are unchecked.", "properties": {"barrier for holes": {"bar": "missed, with an error in a change of 0.63 eV, where 0.5 was allowed and predicting no change gives 1.03", "least_change_taken_as_resolved": "0.65 eV"}}, "failed": {"barrier for electrons": "an error in a change of 1.63 eV, against a bar of 0.50 and 1.60 for predicting no change"}}, "known_limit": "Against 12 measured cases on GaN and SiC, ten of this method's conduction edges were within about 0.8 eV, as often high as low. MgO's was about 3 eV too low, and that of an oxide of Al and Ti 1.5 eV too high. So a change in the barrier for electrons between insulators was no better than predicting none.", "caveats": ["By our own rule, a cell is partly crystallised if its cations' strongest Bragg peak is over half a perfect crystal's. Glassy ones have 0.15 to 0.4 of it, and some lie between.", "The hybrid's gaps of these glasses can miss those of real films by about 2 eV either way. Silica's is 9.9 eV against a measured 8.9 (Afanas'ev and Stesmans, 2000), and MgO's barriers on GaN are 2.3 eV for holes and 0.1 for electrons, against a measured 1.2 and 2.8 (Supardan and colleagues, 2019)."], "quench_ps": 13.8, "partly_crystallised": false, "density_g_cm3": 3.451, "optical_permittivity_zz": 4.661, "gap_ev": {"r2scan": 3.194, "hse06": 4.4, "dielectric_dependent_pbe0": 4.826, "dielectric_dependent_pbe0_with_vibrations": 4.56}, "cations": {"Ti": {"anions_around": 5.419, "median_bond_angstrom": 1.926}, "Zr": {"anions_around": 6.667, "median_bond_angstrom": 2.114}}, "largest_force_left_ev_angstrom": 0.048, "structure_from_learned_potential": {"lattice_angstrom": [[11.119, 0.0, 0.0], [0.0, 11.119, 0.0], [0.0, 0.0, 11.119]], "sites_fractional": [["O", 0.3083, 0.3593, 0.0603], ["O", 0.0569, 0.5634, 0.6442], ["O", 0.2077, 0.3047, 0.3937], ["O", 0.6129, 0.7326, 0.6095], ["Ti", 0.699, 0.3409, 0.055], ["O", 0.6874, 0.8522, 0.7752], ["O", 0.3584, 0.3455, 0.8085], ["O", 0.7195, 0.6758, 0.9254], ["O", 0.7612, 0.27, 0.613], ["Ti", 0.9836, 0.2627, 0.9082], ["Ti", 0.3323, 0.5031, 0.1524], ["Ti", 0.2681, 0.2765, 0.9307], ["O", 0.8357, 0.7624, 0.1263], ["O", 0.3804, 0.1508, 0.9199], ["Ti", 0.9849, 0.8128, 0.174], ["O", 0.7288, 0.0395, 0.9876], ["O", 0.1097, 0.3813, 0.8661], ["Ti", 0.6194, 0.6955, 0.7808], ["Zr", 0.0941, 0.5283, 0.0169], ["O", 0.7978, 0.1495, 0.4114], ["O", 0.3726, 0.8093, 0.0727], ["O", 0.825, 0.3325, 0.9284], ["O", 0.9544, 0.5803, 0.9139], ["O", 0.2304, 0.6922, 0.7784], ["Ti", 0.687, 0.267, 0.3304], ["O", 0.4051, 0.2962, 0.5312], ["Ti", 0.5119, 0.2613, 0.8195], ["Ti", 0.9378, 0.2646, 0.1675], ["O", 0.9961, 0.3145, 0.5432], ["O", 0.032, 0.925, 0.0681], ["O", 0.3805, 0.5589, 0.6069], ["O", 0.4435, 0.8689, 0.3179], ["O", 0.1842, 0.6059, 0.4479], ["O", 0.1052, 0.7969, 0.2971], ["Ti", 0.0668, 0.9233, 0.4247], ["Ti", 0.3799, 0.286, 0.3755], ["O", 0.4721, 0.6934, 0.8432], ["Ti", 0.7631, 0.871, 0.6183], ["Ti", 0.6227, 0.9641, 0.0961], ["Ti", 0.8133, 0.5157, 0.8802], ["Zr", 0.8908, 0.1432, 0.5994], ["O", 0.4125, 0.4322, 0.2963], ["Ti", 0.0606, 0.3929, 0.6818], ["O", 0.7737, 0.2347, 0.1704], ["O", 0.6173, 0.3753, 0.1995], ["Ti", 0.7861, 0.9878, 0.3739], ["Ti", 0.3834, 0.9897, 0.9817], ["Ti", 0.4473, 0.7481, 0.1993], ["Ti", 0.3351, 0.9963, 0.2623], ["O", 0.508, 0.5837, 0.1478], ["O", 0.704, 0.9955, 0.2373], ["O", 0.6047, 0.7947, 0.1288], ["O", 0.9832, 0.2143, 0.752], ["O", 0.6879, 0.543, 0.7544], ["O", 0.478, 0.0238, 0.1357], ["O", 0.5786, 0.1232, 0.7702], ["O", 0.6822, 0.4178, 0.4122], ["O", 0.8632, 0.7452, 0.6231], ["O", 0.1413, 0.167, 0.9533], ["O", 0.9309, 0.9232, 0.3075], ["O", 0.3815, 0.8026, 0.548], ["O", 0.2097, 0.3791, 0.6434], ["Ti", 0.5254, 0.7866, 0.4766], ["Ti", 0.7448, 0.4261, 0.6352], ["O", 0.5314, 0.6568, 0.3757], ["Ti", 0.3826, 0.4061, 0.6483], ["O", 0.2975, 0.8959, 0.8819], ["O", 0.5523, 0.3685, 0.6997], ["O", 0.6687, 0.9006, 0.4706], ["O", 0.0049, 0.3745, 0.0704], ["O", 0.2134, 0.9697, 0.3745], ["O", 0.2702, 0.591, 0.0036], ["O", 0.0564, 0.167, 0.2334], ["O", 0.5762, 0.3099, 0.9586], ["O", 0.9258, 0.36, 0.3154], ["O", 0.2508, 0.0196, 0.1141], ["O", 0.8768, 0.4361, 0.7351], ["O", 0.5488, 0.2158, 0.3625], ["O", 0.7343, 0.5825, 0.2583], ["O", 0.3489, 0.1455, 0.2999], ["Ti", 0.5736, 0.5135, 0.2923], ["Ti", 0.0641, 0.2491, 0.4039], ["O", 0.3095, 0.6558, 0.2426], ["O", 0.7945, 0.0284, 0.7129], ["O", 0.0463, 0.1005, 0.4789], ["O", 0.0514, 0.6637, 0.1296], ["Ti", 0.843, 0.5044, 0.3623], ["O", 0.536, 0.9441, 0.9326], ["Ti", 0.7129, 0.6693, 0.0932], ["Ti", 0.3237, 0.7312, 0.904], ["Zr", 0.2535, 0.6878, 0.5986], ["Ti", 0.0936, 0.0731, 0.0869], ["O", 0.8357, 0.5315, 0.5265], ["O", 0.174, 0.4872, 0.1995], ["O", 0.0839, 0.799, 0.5374], ["O", 0.9446, 0.1532, 0.034], ["Ti", 0.149, 0.6336, 0.295], ["O", 0.9649, 0.616, 0.3679], ["O", 0.8833, 0.9597, 0.5262], ["Ti", 0.9754, 0.6551, 0.5421], ["Ti", 0.6728, 0.0103, 0.8393], ["O", 0.7461, 0.4991, 0.0442]]}, "structure_after_r2scan": {"lattice_angstrom": [[11.091, 0.055, 0.01], [0.055, 11.136, 0.086], [0.01, 0.086, 11.088]], "sites_fractional": [["O", 0.3057, 0.3617, 0.0579], ["O", 0.0581, 0.5646, 0.6428], ["O", 0.208, 0.3063, 0.3928], ["O", 0.6095, 0.7347, 0.6102], ["Ti", 0.6991, 0.3414, 0.0572], ["O", 0.6851, 0.8525, 0.7751], ["O", 0.3601, 0.3474, 0.8084], ["O", 0.7191, 0.6767, 0.9256], ["O", 0.7635, 0.269, 0.6142], ["Ti", 0.985, 0.2623, 0.9072], ["Ti", 0.3343, 0.5032, 0.1517], ["Ti", 0.2683, 0.2764, 0.93], ["O", 0.835, 0.761, 0.1284], ["O", 0.3809, 0.1513, 0.9191], ["Ti", 0.9852, 0.8113, 0.1714], ["O", 0.7293, 0.0405, 0.9851], ["O", 0.1099, 0.3804, 0.8625], ["Ti", 0.6183, 0.696, 0.7807], ["Zr", 0.0968, 0.5279, 0.0157], ["O", 0.7992, 0.1493, 0.4111], ["O", 0.3733, 0.8119, 0.0716], ["O", 0.828, 0.3356, 0.9336], ["O", 0.9551, 0.5788, 0.914], ["O", 0.228, 0.6941, 0.7776], ["Ti", 0.6861, 0.2675, 0.331], ["O", 0.4048, 0.2918, 0.5328], ["Ti", 0.5134, 0.2615, 0.8195], ["Ti", 0.9402, 0.2653, 0.1685], ["O", 0.9973, 0.3141, 0.5445], ["O", 0.0326, 0.9244, 0.0646], ["O", 0.3828, 0.559, 0.608], ["O", 0.4439, 0.8678, 0.3177], ["O", 0.1909, 0.6013, 0.4454], ["O", 0.1033, 0.7949, 0.2958], ["Ti", 0.0644, 0.9221, 0.4224], ["Ti", 0.3799, 0.2846, 0.3764], ["O", 0.4705, 0.6951, 0.8433], ["Ti", 0.76, 0.8723, 0.6176], ["Ti", 0.6231, 0.9658, 0.0954], ["Ti", 0.813, 0.5172, 0.8815], ["Zr", 0.892, 0.141, 0.5994], ["O", 0.414, 0.4321, 0.297], ["Ti", 0.0601, 0.3946, 0.6809], ["O", 0.7755, 0.2357, 0.1726], ["O", 0.617, 0.376, 0.2014], ["Ti", 0.7862, 0.989, 0.3729], ["Ti", 0.3827, 0.989, 0.9818], ["Ti", 0.4488, 0.7481, 0.1984], ["Ti", 0.3354, 0.9974, 0.262], ["O", 0.5127, 0.5869, 0.1493], ["O", 0.7033, 0.9985, 0.2359], ["O", 0.606, 0.7968, 0.1299], ["O", 0.9814, 0.21, 0.7539], ["O", 0.6876, 0.5429, 0.7563], ["O", 0.4769, 0.025, 0.1342], ["O", 0.5773, 0.1235, 0.7678], ["O", 0.6806, 0.4171, 0.414], ["O", 0.8589, 0.7435, 0.6276], ["O", 0.1406, 0.168, 0.9541], ["O", 0.9318, 0.9264, 0.3037], ["O", 0.3771, 0.8014, 0.5463], ["O", 0.2106, 0.3824, 0.6423], ["Ti", 0.5221, 0.7881, 0.4757], ["Ti", 0.7427, 0.4242, 0.6377], ["O", 0.5312, 0.656, 0.3781], ["Ti", 0.3832, 0.4053, 0.6465], ["O", 0.2942, 0.8989, 0.8818], ["O", 0.5548, 0.3692, 0.6981], ["O", 0.667, 0.9028, 0.4702], ["O", 0.012, 0.3744, 0.0727], ["O", 0.2117, 0.9677, 0.3717], ["O", 0.2726, 0.5931, 0.0033], ["O", 0.0576, 0.1654, 0.2353], ["O", 0.5777, 0.3078, 0.9585], ["O", 0.9279, 0.3606, 0.317], ["O", 0.2504, 0.0209, 0.1144], ["O", 0.8771, 0.4351, 0.7362], ["O", 0.549, 0.2132, 0.3643], ["O", 0.7355, 0.5811, 0.2597], ["O", 0.3482, 0.1461, 0.2994], ["Ti", 0.5746, 0.5136, 0.2974], ["Ti", 0.065, 0.2489, 0.4053], ["O", 0.3107, 0.6555, 0.2392], ["O", 0.7924, 0.0257, 0.7085], ["O", 0.0457, 0.0994, 0.48], ["O", 0.0532, 0.6634, 0.1265], ["Ti", 0.8446, 0.5039, 0.3643], ["O", 0.5357, 0.9441, 0.9324], ["Ti", 0.7116, 0.6685, 0.0941], ["Ti", 0.3211, 0.7344, 0.9024], ["Zr", 0.2509, 0.6847, 0.5973], ["Ti", 0.0913, 0.0721, 0.088], ["O", 0.8332, 0.5304, 0.5281], ["O", 0.1772, 0.4872, 0.2002], ["O", 0.0817, 0.7947, 0.5345], ["O", 0.9439, 0.1544, 0.0371], ["Ti", 0.1514, 0.6323, 0.2946], ["O", 0.9644, 0.6165, 0.3711], ["O", 0.8839, 0.9558, 0.5233], ["Ti", 0.9691, 0.656, 0.5441], ["Ti", 0.672, 0.0096, 0.8378], ["O", 0.7445, 0.4996, 0.0454]]}, "run_times": ["r²SCAN and HSE06 on the channel's crystal in our DFT code (4 atoms): 11 s on 16 vCPUs (Intel Xeon).", "melt and quench of the insulator on the channel with PET-MAD, 10 runs (288 atoms): 805 to 1,889 s each on 16 vCPUs (AMD EPYC, Intel Xeon).", "r²SCAN relaxation of the stack in our DFT code, 10 runs (378 atoms): 375 to 656 s each on 16 vCPUs (AMD EPYC, Intel Xeon).", "melt, quench and vibrations of the glass with PET-MAD, on its energy's gradient, 6 runs (102 atoms): 3,658 to 3,861 s each on 4 vCPUs (AMD EPYC).", "r²SCAN relaxation of the glass in our DFT code, 6 runs (102 atoms): 208 to 464 s each on 16 vCPUs (AMD EPYC, Intel Xeon).", "levels of the glass in our DFT code, once with HSE06 and twice with dielectric-dependent PBE0, 6 runs (102 atoms): 257 to 1,268 s each on 16 vCPUs (AMD EPYC, Intel Xeon)."]}